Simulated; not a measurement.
{"formula": "Ir2AuSn4", "space_group": "R-3m", "property": "relaxed structure and formation energy", "method": {"name": "r²SCAN", "program": "our DFT code", "known_error": "On alloys and other crystals with few anions or none in our tests, it missed measured formation enthalpies by 0.05 eV per atom and volumes by 1.5% on average. Its competing phases and elements may have used one too. Put on one zero, their energies agreed within 0.13 meV per atom in nine of ten, but about one magnetic run in fifty ended in another state."}, "notes": ["A learned potential took the relaxation's first steps, and DFT finished it. No distortion of lower symmetry was looked for, except any that an order of spins or orbitals brings, so the crystal may be unstable against one.", "The values with spin–orbit coupling rest on a further run, with no atom moved. All the others leave it out. In our tests on six compounds, our DFT code and VASP differed by 0.01 eV per atom on average in the coupling's effect on the formation energy.", "The hull is built from a list of measured and predicted phases of these elements, in the same method. Most of those were relaxed by a learned potential and then loosely by DFT, which in a few left the potential's cell as it was.", "In our tests the cohesive energies of 22 transition metals missed by 0.4 eV per atom on average, and a compound carries its elements' errors in proportion.", "The states at the Fermi level are averaged over about 0.1 eV.", "A label such as Sn1 counts that element's sites, in the structure's order.", "The formation energy is relative to fcc Ir, fcc Au and grey Sn.", "Our list of phases has no other structure of this formula, so none was compared.", "r²SCAN puts grey tin, the reference for Sn, about 0.1 eV per atom too far below white tin, the metal (against the real difference in Mehl et al., arXiv:2010.07168). So a metal's formation energy can be about 0.1 eV too high for each Sn atom, as our fit to measured intermetallics also finds, with a wide scatter. That changes its energy above the hull only where elemental Sn is a competing phase."], "values": {"formation_energy_eV_per_atom": -0.247, "energy_above_hull_meV_per_atom": 9, "cohesive_energy_eV_per_atom": 4.63, "band_gap_eV": 0.0, "states_at_fermi_level_per_eV_per_atom": 0.36, "unenhanced_sommerfeld_coefficient_mJ_per_K2_per_mol_of_atoms": 0.85, "density_g_per_cm3": 11.79, "volume_Å3_per_atom": 21.25, "magnetic_order": "none", "formation_energy_with_spin_orbit_eV_per_atom": -0.236, "band_gap_with_spin_orbit_eV": 0.0, "states_at_fermi_level_with_spin_orbit_per_eV_per_atom": 0.37, "dimensions_of_bonding": 3, "is_polar": false, "nearest_neighbours_Å": {"Ir–Sn": 2.67, "Ir–Au": 2.77}, "neighbours": {"Ir": "7 Sn (3 at 2.67, 3 at 2.76 and 1 at 2.80 Å) and 1 Au at 2.77 Å", "Au": "2 Ir at 2.77 Å and 6 Sn at 2.91 Å", "Sn1": "4 Ir (3 at 2.67 and 1 at 2.80 Å) and 6 Sn (3 at 3.05 and 3 at 3.34 Å)", "Sn2": "3 Ir at 2.76 Å, 3 Au at 2.91 Å and 3 Sn at 3.34 Å"}, "lowest_mixture_of_other_formulas": [{"formula": "IrSn2", "space_group": "Fm-3m", "share_of_atoms": 0.857, "formation_energy_eV_per_atom": -0.298, "structure_is_from": "the Materials Project"}, {"formula": "Au", "share_of_atoms": 0.143}], "energy_above_that_mixture_meV_per_atom": 9}, "structure": {"cell": {"a": 4.284, "c": 28.07}, "sites": [["Ir", "6c", 0, 0, 0.0986], ["Au", "3a", 0, 0, 0], ["Sn", "6c", 0, 0, 0.1985], ["Sn", "6c", 0, 0, 0.388]], "relaxed_in": "r²SCAN", "before_relaxation": {"source": "a calculated one from the Alexandria database", "space_group": "R-3m", "cell": {"a": 4.328, "c": 28.321}, "sites": [["Ir", "6c", 0, 0, 0.0985], ["Au", "3a", 0, 0, 0], ["Sn", "6c", 0, 0, 0.1986], ["Sn", "6c", 0, 0, 0.3886]]}}, "notes_on_the_results": {"notes": ["The relaxed crystal is itself among the listed phases, one from Alexandria.", "No lower state came from starting with parallel spins."]}, "run_times": {"relaxation_and_ground_state": ["The learned potential PET-MAD, first guess at the structure, which DFT may not use (7 atoms): 11 s on 4 vCPUs (AMD EPYC).", "Our DFT code, r²SCAN single point, 5 runs (7 atoms): from 7 s (64 k-points, spin-polarised) to 20 s (722 k-points) on 4 vCPUs (AMD EPYC), summing to 65 s.", "Our DFT code, r²SCAN relaxation (7 atoms, 338 k-points, 6 steps): 8 s on 16 vCPUs (AMD EPYC).", "Our DFT code, r²SCAN single point with band energies (7 atoms, 392 k-points, bands at 156 k-points): 22 s on 4 vCPUs (AMD EPYC).", "Our DFT code, r²SCAN single point with density of states (7 atoms, 121 k-points, 968-point k-mesh for the density of states): 13 s on 4 vCPUs (AMD EPYC).", "Our DFT code, r²SCAN+SOC single point with density of states (7 atoms, 121 k-points, 968-point k-mesh for the density of states): 13 s on 16 vCPUs (AMD EPYC).", "Together these used 13 vCPU-minutes."]}}